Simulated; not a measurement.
{"formula": "Na2Te2O5", "space_group": "C2/c", "property": "point defect", "of": {"defect": "Nb on Te's site", "site": ["Te", "8f", 0.06, 0.4954, 0.1779]}, "method": {"name": "r²SCAN supercell at one k-point, searched from several starting structures in PBEsol, relaxed in VASP, given its energies by single points in our DFT code, corrected for its size, and set against HSE06's band edges", "program": "VASP 6.6.1 for the supercells' structures, with our DFT code for their energies, our DFT code for the band edges and the permittivity, and pydefect 0.10.1 for the correction", "known_error": "Twenty donors' levels were 0.15 eV from measured ones on average, but the seven deeper than 0.1 eV were 0.4 off and the worst 1.4; formation energies were 0.5 eV off for Schottky and Frenkel pairs, nearly all in halides, and a like calculation of neutral oxygen vacancies was 0.8 eV off. All those tests but the oxygen vacancies' had VASP's energies for the supercells, and not our DFT code's. The cells weren't relaxed again in our DFT code, which would usually change the energies only slightly. A capture's relaxation and emission peak are more sensitive to that."}, "notes": ["Charges from +1 to −1 were calculated, in a supercell of 72 atoms whose images lie 9.8 Å apart. There, at one mean-value k-point, away from Γ, VASP relaxed eleven defect structures with PBEsol, and then, with r²SCAN, the best at each charge that the defect held. A relaxation stops, often at its first step in the second functional, once it is predicted to gain under 4 meV more in the first or 8 meV in the second, and that gain is counted. One that runs out of steps may have up to 50 meV left. The size correction (after Kumagai and Oba) uses a static permittivity of 6 to 40 by axis. Of two sites it is on the one that is lowest at a charge of +1, by 0.40 eV in PBEsol. Its other charges were started only there, and on another site its levels may differ.", "Where Nb has a partly filled d or f shell, its levels are less sure, since r²SCAN misplaces such a shell.", "O₂ is taken as no richer than at 1000 K and 1 bar, and all else is at 0 K.", "Each charge's spin was chosen at a k-point that splits degenerate levels, and in PBEsol unless another came close there, so a higher one may be the true one. Only the nearest neighbours are listed, so longer bonds may be left out. HSE06 often makes so wide a gap too narrow, by a few tenths of an eV or, in the widest, by over 2 eV, so levels may lie further from one edge or both than is given, and one just inside the true gap may be missed. The edges' error also passes into the formation energies of charged states, and of those with a shallow or localised carrier.", "The remaining notes are on the crystal's structure and ground state.", "The gap in r²SCAN is typically 20 to 30% too narrow, by our tests."], "structure": {"cell": {"a": 23.513, "b": 4.894, "c": 9.741, "beta": 102.63}, "sites": [["Na", "8f", 0.0511, 0.0174, 0.4111], ["Na", "8f", 0.1709, 0.0068, 0.706], ["Te", "8f", 0.06, 0.4954, 0.1779], ["Te", "8f", 0.1896, 0.4114, 0.4537], ["O", "8f", 0.046, 0.47, 0.861], ["O", "8f", 0.0523, 0.1194, 0.1549], ["O", "8f", 0.1459, 0.4958, 0.248], ["O", "8f", 0.1475, 0.0989, 0.4621], ["O", "8f", 0.2469, 0.252, 0.3654]], "relaxed_in": "r²SCAN", "starting_structure": "a measured one from the Crystallography Open Database"}, "values": {"host_band_gap_eV": 4.09, "stable_charges": [1, 0, -1], "transition_levels": [{"charges": "+1/0", "above_valence_band_eV": 2.04, "below_conduction_band_eV": 2.05}, {"charges": "0/-1", "above_valence_band_eV": 2.38, "below_conduction_band_eV": 1.71}], "formation_energy_with_fermi_level_at_valence_band_top_eV": {"+1": 0.11, "0": 2.15, "-1": 4.54}, "formation_energy_with_fermi_level_in_mid_gap_eV": 2.15, "growth_for_these_energies": {"favours_the_defect": "most", "chemical_potentials_from_elements_at_0_K_eV": {"Nb": -6.36, "Te": 0.0}, "in_equilibrium_with": ["elemental Te", "solid Na₂TeO₃ from the Materials Project", "solid NaNbO₃ from the Materials Project"]}, "unpaired_electrons": {"+1": 0, "0": 1, "-1": 0}, "capture_of_a_carrier": {"charge_before": 1, "captures": "electron", "zero_phonon_line_eV": 2.05, "relaxation_energy_eV": 1.63, "mean_phonon_energy_meV": 27, "huang_rhys_factor": 60.2, "classical_barrier_to_nonradiative_capture_eV": 0.03, "emission_peak_if_radiative_eV": null, "emission_width_at_300_K_eV": null}}, "ground_state": {"method": "r²SCAN", "program": "our DFT code", "energy_above_hull_meV_per_atom": 0, "magnetic_order": "none"}, "notes_on_the_results": {"notes": ["Aligned by the mean electrostatic potential, HSE06's valence-band top lies 0.48 eV below r²SCAN's, and its conduction-band bottom 0.26 eV above r²SCAN's, whose gap is 3.35 eV with the supercell's settings. These values leave out spin–orbit coupling, which narrows the ground state's gap by 0.04 eV. Unless it is said below, a deep level stays put while those edges move, so its depth changes by that edge's shift.", "The formation energies and levels are from single points in our DFT code with r²SCAN, at the same k-point, on the structures that VASP relaxed: the perfect cell's and the defect's at charges of +1, 0 and −1. The elements' energies are our DFT code's too, as the chemical potentials are. The structures, the spins, the orbitals that decide which states count and the relaxation that follows a capture are VASP's. So are r²SCAN's own gap and band edges above, and the energy by which the perfect crystal traps a carrier, which therefore compares only roughly with the energies here.", "At a charge of +1, it has 4 O at 1.82 to 2.19 Å, where Te had 3 O at 1.86 to 1.99 Å, and lies 0.3 Å off the site. At a charge of 0, with one unpaired electron and 55% of the atoms' spin on one Te, it has 4 O at 1.83 to 1.99 Å, where Te had 3 O at 1.86 to 1.99 Å, and lies 0.3 Å off the site, and one O atom has moved 1.2 Å towards the defect's site. At a charge of −1, it has 4 O at 1.83 to 1.97 Å, where Te had 3 O at 1.86 to 1.99 Å, and lies 0.3 Å off the site, and one O atom has moved 1.4 Å towards the defect's site.", "At a charge of +1 the defect can capture an electron from the conduction-band bottom, which frees 2.05 eV. The atoms then move, by 8.5 amu^½ Å in mass-weighted distance, and give 1.63 eV to phonons, so the emission peaks at 0.41 eV. Of that relaxation, 0.35 eV is the correction for the cell's size, mostly for the ions' polarisation beyond it. The motion and its forces are only those within the cell. By the forces that set off that motion, the phonons' mean energy is 27 meV, and so the Huang–Rhys factor is 60. That makes the band 0.50 eV wide at half its height in the cold, and 0.71 eV at 300 K. The two states' parabolas cross 0.03 eV up, which is the classical barrier to capture without light. Any error in HSE06's gap passes into these energies. Stiff modes rule the phonons' mean energy, so the Huang–Rhys factor is a lower bound. This isn't the light of a transition within Nb's own d or f shells, which wasn't calculated. By these energies so much of what the capture frees goes to phonons that it would hardly give light, so its peak and width are only for information. The electron is taken from its band's edge, though by this method it first traps itself in this crystal, by 0.99 eV, which would lower the zero-phonon line by as much. In our tests in GaN, this method's emission peaks were 0.15 to 0.9 eV too low."]}, "run_times": {"this_property": ["Our DFT code, r²SCAN single point (36 atoms, 25 k-points): 34 s on 4 vCPUs (Intel Xeon Platinum 8259CL).", "Our DFT code, HSE06 single point with band energies (36 atoms, 10 k-points, bands at 4 k-points): 4.7 min on 16 vCPUs (Intel Xeon).", "Our DFT code, r²SCAN single point with band energies (36 atoms, 36 k-points, bands at 4 k-points): 36 s on 4 vCPUs (Intel Xeon 6975P-C).", "Our DFT code, r²SCAN DFPT Γ-point phonons, permittivity and Born charges with their ground state (36 atoms, 25 k-points, further k-points of its own for the field's response): 8 s on one H100 GPU.", "pydefect, finite-size charge corrections, 11 runs: 2 to 4 s each on 4 vCPUs (AMD EPYC), summing to 35 s.", "Our DFT code, r²SCAN single point, 4 runs (72 atoms, 1 k-point): from 35 s (charged cell) to 92 s (spin-polarised) on 4 vCPUs (Intel Xeon), summing to 3.7 min.", "Its runs, timed or not, include those on the perfect crystal, and any on an element, but not those behind its hull of competing phases."]}}